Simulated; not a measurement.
{"formula": "Sr4PtN", "space_group": "C2/c", "property": "relaxed structure and formation energy", "method": {"name": "r²SCAN", "program": "our DFT code", "known_error": "On alloys and other crystals with few anions or none in our tests, it missed measured formation enthalpies by 0.05 eV per atom and volumes by 1.5% on average. Its competing phases and elements may have used any of our builds. Put on one zero, their energies agreed within 0.13 meV per atom in nine of ten, but about one magnetic run in fifty ended in another state."}, "notes": ["A learned potential took the relaxation's first steps, and DFT finished it. No distortion of lower symmetry was looked for, except any that an order of spins or orbitals brings, so the crystal may be unstable against one.", "The values with spin–orbit coupling rest on a further run, with no atom moved. All the others leave it out. In our tests on six compounds, our DFT code and VASP differed by 0.01 eV per atom on average in the coupling's effect on the formation energy.", "The hull is built from a list of measured and predicted phases of these elements, in the same method. Most of those were relaxed by a learned potential and then loosely by DFT, which in a few left the potential's cell as it was.", "In our tests the cohesive energies of 22 transition metals missed by 0.4 eV per atom on average, and a compound carries its elements' errors in proportion.", "The states at the Fermi level are averaged over about 0.1 eV.", "A label such as Sr1 counts that element's sites, in the structure's order.", "The formation energy is relative to fcc Sr (ferromagnetic in r²SCAN, unlike the real metal; the moments lower that metal by about 8 meV per Sr atom), fcc Pt and N₂ molecules.", "Our list of phases has no other structure of this formula, so none was compared."], "values": {"formation_energy_eV_per_atom": -0.59, "energy_above_hull_meV_per_atom": 108, "cohesive_energy_eV_per_atom": 3.53, "band_gap_eV": 0.0, "states_at_fermi_level_per_eV_per_atom": 0.48, "unenhanced_sommerfeld_coefficient_mJ_per_K2_per_mol_of_atoms": 1.13, "density_g_per_cm3": 5.13, "volume_Å3_per_atom": 30.21, "magnetic_order": "none", "formation_energy_with_spin_orbit_eV_per_atom": -0.57, "band_gap_with_spin_orbit_eV": 0.0, "states_at_fermi_level_with_spin_orbit_per_eV_per_atom": 0.47, "dimensions_of_bonding": 3, "is_polar": false, "nearest_neighbours_Å": {"Sr–N": 2.58, "Sr–Pt": 3.02}, "neighbours": {"Sr1": "1 N at 2.58 Å and 2 Pt at 3.02 and 3.40 Å", "Sr2": "2 N at 2.58 and 2.81 Å (96° apart) and 2 Pt at 3.23 and 3.27 Å", "Pt": "8 Sr at 3.02 to 3.40 Å", "N": "6 Sr (4 at 2.58 and 2 at 2.81 Å)"}, "shortest_distances_of_other_pairs_Å": {"Sr–Sr": 3.53}, "lowest_mixture_of_other_formulas": [{"formula": "Sr2N", "space_group": "R-3m", "share_of_atoms": 0.5, "formation_energy_eV_per_atom": -0.683, "structure_is_from": "the Materials Project"}, {"formula": "Sr2Pt", "space_group": "Fm-3m", "share_of_atoms": 0.5, "formation_energy_eV_per_atom": -0.714, "structure_is_from": "Alexandria"}], "energy_above_that_mixture_meV_per_atom": 108}, "structure": {"cell": {"a": 8.947, "b": 15.007, "c": 6.751, "beta": 126.89}, "sites": [["Sr", "8f", 0.1425, 0.1975, 0.1482], ["Sr", "8f", 0.2402, 0.0343, 0.7125], ["Pt", "4e", 0, 0.6283, 0.25], ["N", "4e", 0, 0.0728, 0.25]], "relaxed_in": "r²SCAN", "before_relaxation": {"source": "a calculated one from the Alexandria database", "space_group": "C2/c", "cell": {"a": 9.047, "b": 15.079, "c": 6.784, "beta": 127.15}, "sites": [["Sr", "8f", 0.1423, 0.1981, 0.1475], ["Sr", "8f", 0.2411, 0.0355, 0.7108], ["Pt", "4e", 0, 0.628, 0.25], ["N", "4e", 0, 0.0748, 0.25]]}}, "notes_on_the_results": {"notes": ["No moments survive from a start with parallel spins."]}, "run_times": {"relaxation_and_ground_state": ["The learned potential PET-MAD, first guess at the structure, which DFT may not use (12 atoms): 15 s on 4 vCPUs (AMD EPYC).", "Our DFT code, r²SCAN single point, 2 runs (12 atoms): 15 s (90 k-points, light settings) and 43 s (36 k-points, spin-polarised) on 4 vCPUs (AMD EPYC).", "Our DFT code, r²SCAN single point, 2 runs (12 atoms): 13 s (90 k-points, spin-polarised, light settings) and 15 s (288 k-points) on 16 vCPUs (AMD EPYC).", "Our DFT code, r²SCAN relaxation (12 atoms, 120 k-points, 5 steps): 14 s on 16 vCPUs (AMD EPYC).", "Our DFT code, r²SCAN single point with band energies (12 atoms, 150 k-points, bands at 173 k-points): 18 s on 16 vCPUs (AMD EPYC).", "Our DFT code, r²SCAN single point with density of states (12 atoms, 60 k-points, 480-point k-mesh for the density of states): 12 s on 16 vCPUs (AMD EPYC).", "Our DFT code, r²SCAN+SOC single point with density of states (12 atoms, 60 k-points, 480-point k-mesh for the density of states): 42 s on 16 vCPUs (AMD EPYC).", "Together these used 35 vCPU-minutes."]}}